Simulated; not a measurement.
{"formula": "RbBiGe2Cl8", "space_group": "P-1", "property": "Bader charges", "method": {"name": "r²SCAN+rVV10, with Bader's analysis of the density", "program": "our DFT code", "known_error": "In our tests on over 100 crystals, our DFT code's and VASP's mean charges of an element differed by 0.01 e in the median, and by about 0.3 e at most, in perchlorates, where our DFT code's match a calculation with all the electrons."}, "notes": ["Sites are numbered by element in the order of the structure's list, and are given only where an element's atoms differ by 0.05 e or more.", "A Bader charge is not an oxidation state: in a salt it's usually smaller, and in an alloy it also counts how the atoms share the space.", "Our own script averages the atoms' charges, and gives any maximum of the density on a bond between two like atoms of a non-metal or metalloid to those atoms.", "The values leave out spin–orbit coupling.", "The remaining notes are on the crystal's structure and ground state.", "Without spin–orbit coupling, the gap in r²SCAN+rVV10 of a compound of Pb, Bi or Po can be far wider than the real one, as it is in PbTe and Bi₂Te₃.", "With spin–orbit coupling a gap in r²SCAN+rVV10 is usually too narrow, so it needn't be nearer the real one than the gap without."], "values": {"mean_charges_e": {"Rb": 0.88, "Bi": 1.77, "Ge": 1.19, "Cl": -0.63}, "charges_of_unlike_sites_e": {"Cl1": -0.65, "Cl2": -0.59, "Cl3": -0.64, "Cl4": -0.63}, "mean_basin_volumes_Å3": {"Rb": 28.2, "Bi": 20.6, "Ge": 20.6, "Cl": 32.2}}, "structure": {"cell": {"a": 5.99, "b": 6.688, "c": 9.175, "alpha": 97.68, "beta": 86.93, "gamma": 91.66}, "sites": [["Rb", "1a", 0, 0, 0], ["Bi", "1b", 0, 0, 0.5], ["Ge", "2i", 0.4863, 0.518, 0.2562], ["Cl", "2i", 0.2432, 0.166, 0.2915], ["Cl", "2i", 0.2561, 0.657, 0.4674], ["Cl", "2i", 0.2771, 0.1456, 0.7182], ["Cl", "2i", 0.2502, 0.6035, 0.0886]], "relaxed_in": "r²SCAN+rVV10", "starting_structure": "a calculated one from the Alexandria database"}, "ground_state": {"method": "r²SCAN+rVV10", "program": "our DFT code", "energy_above_hull_meV_per_atom": 63, "magnetic_order": "none"}, "notes_on_the_results": {"notes": ["The basins leave out 4% of the cell, where the density is under 0.001 electrons per bohr³."]}, "run_times": {"this_property": ["Our DFT code, r²SCAN+rVV10 single point with Bader charges (12 atoms, 120 k-points): 13 s on 16 vCPUs (AMD EPYC)."]}}